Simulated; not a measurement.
{"step": "BOC(CH3)(CHC(CH3)(O))* → acac* + B*", "abbreviations": {"acac": "acetylacetonate, C5H7O2"}, "face": "Mo(110)", "about": "Part of a network of reactions for the thermal atomic layer deposition of Mo on itself. The slab was cut from the crystal at rev-vdW-DF2's lattice (a = 3.149 Å), and is 6.7 Å thick, with its lowest 50% of atoms held. In rev-vdW-DF2's tests of this slab with Cl, CO and an adatom, a finer k-mesh than the energies' moved an energy of adsorption by up to 0.03 eV (1.5%), a wider cell (where the site was the same) by 0.02 eV (0.8%), and more held layers by 0.02 eV (0.9%), where the percentages are of those energies' mean size. ", "method": "Plane-wave PAW DFT in our DFT code. rev-vdW-DF2 made the structures and vibrations, from starts that learned potentials proposed, and r²SCAN+rVV10, optB88-vdW and RPBE are single points on those structures. optB88-vdW is close kin to rev-vdW-DF2, so their agreement shows little, and RPBE has no dispersion, so it binds large fragments too weakly. A star marks what is adsorbed. Each fragment is alone in its cell on a clean face, where a film that grows is crowded and rough. Energies are electronic, with no zero-point energy unless they say so. The slab is Mo64, with its lowest 32 atoms held, in a cell of 1.12 nm² by 25 Å, with a dipole correction. Its k-mesh is 2×2 shifted for structures and 3×3 for energies, which are extrapolated from a Gaussian smearing of 0.2 eV. Each energy had a search for lower electronic states. rev-vdW-DF2's also tested for a magnet, and the other methods have spin only where it found one. Wavenumbers are with the slab held still, so by the reduced mass the stretch of a bond to one of its atoms is too low, by up to about half where that atom is much the lighter. Reactants and products are each at their lowest found, and apart, from runs that aren't among those timed here. Atoms count as bonded within 1.22 times the sum of their covalent radii plus 0.1 Å, and hollows of different stacking aren't told apart.", "search": "The learned potential PET-MAD began 18 scans and 40 guesses with the bonds half made, and refined the lowest, which it also tried at 24 other places. Another learned potential climbed from 32 copies of the lowest tops. DFT tried 4 of the lowest paths, and a lower one may exist. Moves between sites and conformers are taken to be faster than the step. One calculator jumped between all these structures, which is the likely cause of any warning on its trajectory's energy.", "known_errors": ["Against 15 barriers of small molecules on Ru, Rh, Ir and NiAl, derived from measurements (three are those of functionals that match molecular beams, one of them RPBE), the mean absolute error was 0.41 eV (46% of the mean size) in rev-vdW-DF2, 0.50 (55%) in r²SCAN+rVV10, 0.35 (39%) in optB88-vdW and 0.16 (18%) in RPBE. On average rev-vdW-DF2 put the 7 from the gas 0.56 eV (77%) too low, the 5 splittings on the surface 0.29 eV (31%) too low and the 3 recombinations 0.28 eV (22%) too high. In rev-vdW-DF2, 29 differences between them of over 0.2 eV (0.87 on average) were 58% off, and 86% had the right sign. So rev-vdW-DF2 missed our pass mark (0.2 eV and 25%, with differences under 50% off and 85% right in sign). RPBE met it. Trends between faces are barely tested. No measured case had a halogen, a precursor or a large ligand, or was on Mo or a silicide.", "A random 162 steps were searched again on PET-MAD alone, about three times as hard and from another seed. In rev-vdW-DF2 its top was over 0.1 eV lower (about 14% of a typical barrier) in 24, and that much higher in 11. Only 10 of the lower ones were converged saddles that lead to the products, and those were at most 0.5 eV lower.", "As a test of the program alone, VASP made r²SCAN+rVV10 single points on the same structures for 1099 steps of smaller fragments without spin. Its barriers differed from our DFT code's by a mean 0.004 eV (0.6% of their mean size), and by at most 0.03."], "outcome": "The top is a saddle that was converged on DFT's forces, with a negative curvature along its mode. DFT relaxations from its two sides gave the structures before and after it. Those could stop at 0.05 eV/Å, so either may be a shelf and no true minimum.", "top_above_the_reactants_eV": {"rev-vdW-DF2": 1.0, "r²SCAN+rVV10": 0.97, "optB88-vdW": 1.05, "RPBE": 1.13, "range": "0.16 eV, 15% of their mean size (0.08 eV without RPBE)"}, "reaction_energy_eV": {"rev-vdW-DF2": -0.26, "r²SCAN+rVV10": -0.43, "optB88-vdW": -0.27, "RPBE": -0.2, "range": "0.23 eV, 79% of their mean size (0.17 eV without RPBE)", "signs": "agree"}, "rates": {"about": "By transition-state theory, at kT/h over the highest in free energy of the top and the two sides, with no tunnelling, diffusion or count of equivalent paths. Where two fragments meet, a constant is per site, and is to be multiplied by both coverages. The adsorbate's atoms vibrate harmonically on a rigid slab, with imaginary modes and those under 50 cm⁻¹ raised to that, which understates the entropy of what is loosely bound.", "°C": [200, 300, 400], "forward": {"rev-vdW-DF2_zero_point_change_to_the_top_eV": -0.03, "rev-vdW-DF2_prefactor_over_the_top_at_300_°C_per_s": "1.2e+12", "log10_rate_constant_per_s": {"rev-vdW-DF2": [1.7, 3.5, 4.8], "r²SCAN+rVV10": [2.0, 3.8, 5.0], "optB88-vdW": [1.1, 3.0, 4.4], "RPBE": [0.3, 2.4, 3.8], "range": [1.7, 1.4, 1.2], "range_without_RPBE": [0.9, 0.8, 0.6]}}, "backward": {"rev-vdW-DF2_zero_point_change_to_the_top_eV": -0.04, "rev-vdW-DF2_prefactor_over_the_top_at_300_°C_per_s": "3.3e+12", "log10_rate_constant_per_s": {"rev-vdW-DF2": [-0.5, 1.8, 3.4], "r²SCAN+rVV10": [-2.0, 0.5, 2.3], "optB88-vdW": [-1.2, 1.2, 2.9], "RPBE": [-1.3, 1.1, 2.8], "range": [1.5, 1.3, 1.1], "range_without_RPBE": [1.5, 1.3, 1.1]}}}, "in_rev-vdW-DF2": {"apart": {"BOC(CH3)(CHC(CH3)(O))*": "B to 3 Mo; C to 1 Mo (×2); C to 2 Mo; O to 2 Mo", "B*": "B to 4 Mo", "acac*": "C to 1 Mo (×2); O to 2 Mo (×2); C to 2 Mo"}, "along_the_path": {"before": {"eV_against_the_top_on_the_structures_mesh": -0.77, "parting_B1–O2_Å": 1.43, "bonded": "B to 3 Mo; O to 1 Mo; C to 1 Mo (×3); O to 3 Mo"}, "top": {"eV_against_the_top_on_the_structures_mesh": 0.0, "parting_B1–O2_Å": 2.14, "bonded": "B to 4 Mo; O to 1 Mo; C to 2 Mo; C to 1 Mo (×2); O to 3 Mo"}, "after": {"eV_against_the_top_on_the_structures_mesh": -0.91, "parting_B1–O2_Å": 3.49, "bonded": "B to 5 Mo; O to 3 Mo (×2); C to 1 Mo (×3)"}}, "at_the_top": {"bonds_to_the_slab_Å": {"B1–Mo(s)": [2.08, 2.11, 2.36, 2.63], "O2–Mo(s)": [2.09], "C3–Mo(s)": [2.58, 2.65], "C8–Mo(s)": [2.27], "C10–Mo(s)": [2.24], "O15–Mo(s)": [2.15, 2.18, 2.24]}, "own_bonds_Å": {"O2–C3": 1.37, "C3–C4": 1.51, "C3–C8": 1.46, "C8–C10": 1.48, "C10–C11": 1.5, "C10–O15": 1.43}, "bader_charge_e": -1.89, "bader_charges_e": {"B1": -0.35, "O2": -1.05, "C3": 0.38, "C4": 0.01, "C8": -0.21, "C10": 0.27, "C11": 0.04, "O15": -1.1}, "work_function_eV": {"clean": 4.84, "with_it": 4.24}, "d_band_centre_of_the_bonded_atoms_when_clean_eV": -0.21, "largest_move_of_a_slab_atom_Å": 0.17, "wavenumbers_cm-1": "260i 96 135 148 164 217 229 229 250 256 301 319 392 443 463 507 512 536 554 567 725 764 821 916 963 985 1013 1076 1100 1176 1205 1315 1349 1351 1373 1420 1422 1433 2789 2911 2917 2946 2984 3022 3030", "structure_Å": "B1 0.00 0.00 1.29; O2 -1.37 1.38 2.20; C3 -0.98 2.69 2.21; C4 -1.96 3.57 2.95; H5 -2.97 3.61 2.48; H6 -2.13 3.13 3.95; H7 -1.58 4.60 3.06; C8 0.44 3.02 2.20; H9 0.72 3.88 2.83; C10 1.38 1.88 2.16; C11 1.69 1.09 3.41; H12 0.75 0.72 3.86; H13 2.19 1.75 4.14; H14 2.34 0.23 3.19; O15 2.58 2.19 1.44; Mo(s) -0.85 -1.44 0.01; Mo(s) -1.69 1.19 0.15; Mo(s) 1.88 -1.38 0.08; Mo(s) 1.13 1.22 0.03; Mo(s) 0.03 3.80 0.11; Mo(s) 3.88 1.11 0.07; Mo(s) 2.77 3.82 0.03"}}, "run_times": ["a search for a fragment's poses with the learned potential PET-MAD (79 atoms): 1,169 s on 16 vCPUs (Intel Xeon).", "a search for a step's saddles with the learned potential PET-MAD (79 atoms): 461 s on 16 vCPUs (Intel Xeon).", "rev-vdW-DF2 search for a saddle and its ends in our DFT code, with the learned potential PET-MAD choosing the steps, 2 runs (79 atoms): 630 to 877 s each on 16 vCPUs (AMD EPYC).", "rev-vdW-DF2 relaxation of a slab in our DFT code (64 atoms): 29 s on 16 vCPUs (AMD EPYC).", "rev-vdW-DF2 single point on a slab in our DFT code, with a search for lower electronic states, 3 runs (64 to 79 atoms): 20 to 458 s each on 16 vCPUs (AMD EPYC).", "r²SCAN+rVV10 single point on a slab in our DFT code, with a search for lower electronic states, 2 runs (64 to 79 atoms): 161 to 166 s each on 16 vCPUs (AMD EPYC).", "optB88-vdW single point on a slab in our DFT code, with a search for lower electronic states, 2 runs (64 to 79 atoms): 41 to 141 s each on 16 vCPUs (AMD EPYC, Intel Xeon).", "RPBE single point on a slab in our DFT code, with a search for lower electronic states, 2 runs (64 to 79 atoms): 45 to 79 s each on 16 vCPUs (AMD EPYC).", "searches for saddles and their ends with a learned potential, and not DFT (79 atoms): 7 s on one shared H100.", "rev-vdW-DF2 force constants of an adsorbate by finite differences in our DFT code, 3 runs (79 atoms): 643 to 696 s each on 16 vCPUs (AMD EPYC, Intel Xeon)."]}